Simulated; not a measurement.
{"formula": "Sr3Zn2In3", "space_group": "Cmcm", "property": "Bader charges", "method": {"name": "r²SCAN, with Bader's analysis of the density", "program": "our DFT code", "known_error": "In our tests on over 100 crystals, our DFT code's and VASP's mean charges of an element differed by 0.01 e in the median, and by about 0.3 e at most, in perchlorates, where our DFT code's match a calculation with all the electrons."}, "notes": ["Sites are numbered by element in the order of the structure's list, and are given only where an element's atoms differ by 0.05 e or more.", "A Bader charge is not an oxidation state: in a salt it's usually smaller, and in an alloy it also counts how the atoms share the space.", "Our own script averages the atoms' charges, and gives any maximum of the density on a bond between two like atoms of a non-metal or metalloid to those atoms.", "Electrons between the atoms, as in an electride, count as an atom's unless the density has a maximum there."], "structure": {"cell": {"a": 4.803, "b": 11.713, "c": 16.413}, "sites": [["Sr", "4c", 0, 0.1222, 0.25], ["Sr", "8f", 0, 0.4072, 0.1067], ["Zn", "8f", 0, 0.297, 0.6004], ["In", "4c", 0, 0.8274, 0.25], ["In", "8f", 0, 0.1218, 0.0383]], "relaxed_in": "r²SCAN", "starting_structure": "a calculated one from the Alexandria database"}, "values": {"mean_charges_e": {"Sr": 1.32, "Zn": -0.6, "In": -0.91}, "charges_of_unlike_sites_e": {"In1": -1.35, "In2": -0.7}, "mean_basin_volumes_Å3": {"Sr": 21.9, "Zn": 26.2, "In": 37.6}}, "ground_state": {"method": "r²SCAN", "program": "our DFT code", "energy_above_hull_meV_per_atom": 23, "magnetic_order": "none"}, "run_times": {"this_property": ["Our DFT code, r²SCAN single point with Bader charges (16 atoms, 240 k-points): 28 s on 16 vCPUs (AMD EPYC)."]}}